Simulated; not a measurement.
{"fragment": "Cu(acac)2", "formula": "CuC10H14O4", "abbreviations": {"acac": "acetylacetonate, C5H7O2"}, "face": "θ-CuAl₂(101)", "about": "Part of a network of reactions for the thermal atomic layer deposition of CuAl2 on itself. The slab was cut from the crystal at rev-vdW-DF2's lattice (a = 6.044, c = 4.870 Å), and is 6.3 Å thick, with its lowest 42% of atoms held and Al and Cu outermost. In rev-vdW-DF2 its surface energy is 20% above that of the lowest face that was tried, (001), at chemical potentials midway between those of the film's equilibria with its two neighbouring solids. In rev-vdW-DF2's tests of this slab with Cl, CO and an adatom, a finer k-mesh than the energies' moved an energy of adsorption by up to 0.03 eV (2.5%), a wider cell (where the site was the same) by 0.01 eV (1.1%), and more held layers by 0.11 eV (10.4%), where the percentages are of those energies' mean size. By rev-vdW-DF2's static energies this ending would take up more Al even at the film's Al-poor limit, so a lone fragment here binds to a face that would probably be partly covered. The film is taken to be this form of the crystal, though it may grow in another, or be amorphous.", "method": "Plane-wave PAW DFT. rev-vdW-DF2 made the structures and vibrations, from starts that learned potentials proposed, and r²SCAN+rVV10, optB88-vdW and RPBE are single points on those structures. optB88-vdW is close kin to rev-vdW-DF2, so their agreement shows little, and RPBE has no dispersion, so it binds large fragments too weakly. A star marks what is adsorbed. Each fragment is alone in its cell on a clean face, where a film that grows is crowded and rough. Energies are electronic, with no zero-point energy unless they say so. The slab is Al64Cu32, with its lowest 40 atoms held, in a cell of 1.88 nm² by 25 Å, with a dipole correction. Its k-mesh is 2×2 shifted for structures and 2×2 shifted for energies, which are extrapolated from a Gaussian smearing of 0.2 eV. Each energy had a search for lower electronic states. rev-vdW-DF2's also tested for a magnet, and the other methods have spin only where it found one. Free molecules and solids were relaxed in rev-vdW-DF2 too, in cells and meshes of their own, and each method has one cutoff for them and the slab. Atoms count as bonded within 1.22 times the sum of their covalent radii plus 0.1 Å, and hollows of different stacking aren't told apart. Wavenumbers are with the slab held still, so by the reduced mass the stretch of a bond to one of its atoms is too low, by up to about half where that atom is much the lighter.", "search": "The learned potential PET-MAD relaxed 112 starts, which were made by bringing the free molecule down onto the face, so a form that lies behind a barrier isn't among them. It then tried 96 changes to the lowest. Another learned potential relaxed 144 more starts. DFT relaxed 6 of the proposed structures. Its state came from none of those searches' starts, but from a second search or a saddle's descent.", "known_errors": ["Against 9 binding energies of H, O and small molecules on Ru, Rh and Ir, derived from measurements, the mean absolute error was 0.33 eV (29% of the mean size) in rev-vdW-DF2, 0.49 (43%) in r²SCAN+rVV10, 0.33 (29%) in optB88-vdW and 0.29 (25%) in RPBE. In rev-vdW-DF2, all of them were too strong. RPBE's error is mostly that of NH₃ and two alkanes, which it binds too weakly or not at all. In rev-vdW-DF2, 7 differences between them of over 0.2 eV (0.61 on average) were 25% off, and 100% had the right sign. So rev-vdW-DF2 missed our pass mark (0.2 eV and 25%, with differences under 50% off and 85% right in sign). Trends between faces are barely tested. No measured case had a halogen, a precursor or a large ligand, or was on Mo or a compound.", "In all 26 whole reactions that were checked against tabulated enthalpies (of metal halides, carbonyls and RuO₄), all four methods put the way from the gaseous precursor to the film too far uphill, by a mean 1.6 to 1.9 eV a molecule (47% to 57% of the mean size). Their spread doesn't show this error, and how it's shared among the steps is unknown.", "A random 75 early fragments were searched again, about three times as hard and from another seed. In rev-vdW-DF2 that found a state over 0.1 eV lower (3% of a mean formation energy) in 6 of them, by at most 0.8 eV. The larger ones among them had had about 50 to 65 starts on PET-MAD, where later ones have 112."], "first_starts_that_became_something_else_on_PET-MAD": {"Cu(acac)* + acac*": 39, "Cu* + 2 acac*": 5}, "adsorption_energy_eV": {"reaction": "Cu(acac)2(g) → Cu(acac)2*", "unpaired_electrons_in_the_gas": 1, "rev-vdW-DF2": -4.47, "r²SCAN+rVV10": -4.61, "optB88-vdW": -4.74, "RPBE": -2.16, "range": "2.58 eV, 65% of their mean size (0.27 eV without RPBE)", "signs": "agree"}, "formation_energy_eV": {"reaction": "Cu(solid) + 10 CH4(g) + 4 H2O(g) → Cu(acac)2* + 17 H2(g)", "rev-vdW-DF2": 7.39, "r²SCAN+rVV10": 8.47, "optB88-vdW": 6.78, "RPBE": 11.25, "range": "4.47 eV, 53% of their mean size (1.69 eV without RPBE)", "signs": "agree"}, "desorption": {"about": "Whole, by detailed balance with an ideal gas, assuming that every collision sticks with no barrier, on 15 sites a nm². It may react sooner. The adsorbate's atoms vibrate harmonically on a rigid slab, with imaginary modes and those under 50 cm⁻¹ raised to that, which understates the entropy of what is loosely bound.", "°C": [200, 300, 400], "rev-vdW-DF2_zero_point_change_on_adsorbing_eV": -0.04, "free_energy_of_adsorption_at_10_Pa_eV": {"rev-vdW-DF2": [-3.01, -2.71, -2.41], "r²SCAN+rVV10": [-3.15, -2.85, -2.55], "optB88-vdW": [-3.28, -2.97, -2.67], "RPBE": [-0.7, -0.39, -0.09]}, "log10_rate_constant_per_s": {"rev-vdW-DF2": [-28.4, -20.2, -14.4], "r²SCAN+rVV10": [-29.8, -21.4, -15.4], "optB88-vdW": [-31.2, -22.5, -16.4], "RPBE": [-3.7, 0.2, 2.9], "range": [27.5, 22.7, 19.3], "range_without_RPBE": [2.8, 2.3, 2.0]}}, "in_rev-vdW-DF2": {"bonded": "Cu to 2 Al and 1 Cu; O to 1 Al (×4)", "bonds_to_the_slab_Å": {"Cu1–Cu(s)": [2.46], "Cu1–Al(s)": [2.46, 2.47], "O7–Al(s)": [1.86], "O15–Al(s)": [1.96], "O21–Al(s)": [1.89], "O29–Al(s)": [1.87]}, "own_bonds_Å": {"C2–C6": 1.49, "C6–O7": 1.29, "C6–C8": 1.41, "C8–C10": 1.39, "C10–C11": 1.49, "Cu1–O15": 2.14, "C10–O15": 1.32, "C16–C20": 1.49, "C20–O21": 1.29, "Cu1–C22": 2.37, "C20–C22": 1.42, "C22–C24": 1.42, "C24–C25": 1.49, "C24–O29": 1.29}, "bader_charge_e": -2.26, "bader_charges_e": {"Cu1": -0.2, "C2": 0.01, "C6": 0.74, "O7": -1.32, "C8": -0.04, "C10": 0.66, "C11": 0.01, "O15": -1.29, "C16": 0.01, "C20": 0.74, "O21": -1.31, "C22": -0.12, "C24": 0.74, "C25": 0.0, "O29": -1.32}, "work_function_eV": {"clean": 4.58, "with_it": 3.36}, "d_band_centre_of_the_bonded_atoms_when_clean_eV": -3.3, "largest_move_of_a_slab_atom_Å": 0.55, "wavenumbers_cm-1": "43 55 61 63 69 74 85 93 99 122 125 131 139 146 148 157 166 171 181 191 198 221 226 270 273 400 406 434 438 487 503 537 544 581 620 654 659 781 799 921 922 925 932 985 992 995 999 1000 1005 1007 1008 1153 1166 1264 1268 1331 1332 1337 1343 1347 1350 1392 1398 1405 1407 1409 1409 1419 1422 1459 1463 1479 1531 2856 2904 2910 2924 2972 2977 2983 2983 3040 3044 3048 3051 3086 3116", "poses_and_their_eV_above_it_on_the_structures_mesh": [["Cu to 2 Al and 1 Cu; O to 1 Al (×4)", 0.0], ["Cu to 2 Al and 1 Cu; O to 1 Al (×3)", 0.7]], "structure_Å": "Cu1 0.00 0.00 1.09; C2 6.06 -0.56 3.29; H3 6.77 -1.03 2.59; H4 6.41 0.48 3.41; H5 6.08 -1.08 4.25; C6 4.71 -0.56 2.66; O7 4.60 0.11 1.56; C8 3.64 -1.29 3.22; H9 3.84 -1.90 4.10; C10 2.34 -1.24 2.74; C11 1.25 -2.06 3.35; H12 0.36 -1.43 3.56; H13 1.57 -2.56 4.27; H14 0.92 -2.81 2.61; O15 1.99 -0.49 1.72; C16 -3.05 0.84 3.10; H17 -3.63 0.29 2.33; H18 -2.62 0.13 3.82; H19 -3.76 1.51 3.61; C20 -2.00 1.67 2.42; O21 -2.43 2.50 1.53; C22 -0.63 1.56 2.77; H23 -0.38 0.91 3.61; C24 0.29 2.58 2.43; C25 1.61 2.68 3.10; H26 1.75 1.91 3.88; H27 2.41 2.59 2.34; H28 1.72 3.68 3.55; O29 0.03 3.48 1.53; Al(s) 0.84 1.20 -0.90; Cu(s) -1.77 0.74 -0.45; Al(s) -1.45 -1.65 -0.01; Al(s) 3.21 0.14 0.32; Al(s) -1.38 3.49 0.31"}, "doubts": ["Some of these results are doubtful; see the notes after them."], "notes_on_the_results": {"doubts": ["In DFT 4 of its 6 starts didn't stay whole, and the lowest of those became Cu* + 2 acac*, so this minimum may be a high and short-lived one, whose energy is no guide to how strongly the face binds it."]}, "run_times": ["a search for a fragment's poses with the learned potential PET-MAD (125 atoms): 2,151 s on 16 vCPUs (Intel Xeon).", "relaxations with a learned potential, and not DFT (125 atoms): 46 s on one shared H100.", "rev-vdW-DF2 relaxation of a slab, 7 runs (96 to 125 atoms): 142 to 3,393 s each on 16 vCPUs (AMD EPYC, Intel Xeon).", "rev-vdW-DF2 single point on a slab, with a search for lower electronic states, 3 runs (96 to 125 atoms): 40 to 554 s each on 16 vCPUs (Intel Xeon).", "r²SCAN+rVV10 single point on a slab, with a search for lower electronic states, 2 runs (96 to 125 atoms): 136 to 488 s each on 16 vCPUs (Intel Xeon).", "optB88-vdW single point on a slab, with a search for lower electronic states, 2 runs (96 to 125 atoms): 31 to 66 s each on 16 vCPUs (AMD EPYC).", "RPBE single point on a slab, with a search for lower electronic states, 2 runs (96 to 125 atoms): 27 to 63 s each on 16 vCPUs (AMD EPYC, Intel Xeon).", "rev-vdW-DF2 force constants of an adsorbate by finite differences in the DFT code, 5 runs (125 atoms): 921 to 2,999 s each on 16 vCPUs (AMD EPYC, Intel Xeon)."]}